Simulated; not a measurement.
{"material": "amorphous Ge₀.₉Ta₀.₁O₂.₀₅ on 4H-SiC", "family": "amorphous insulators on GaN and silicon carbide", "design": {"channel": "4H-SiC", "host": "Ge", "guest": "Ta", "share": 0.1, "nitrogen": 0}, "what": "band alignment of amorphous Ge₀.₉Ta₀.₁O₂.₀₅ on 4H-SiC(0001)", "method": "The line-up is the mean of 10 stacks in r²SCAN, and the insulator's edges are the median of 6 vibrating cells in dielectric-dependent PBE0. All were quenched with the learned potential PET-MAD. The channel's edges are HSE06's, with spin–orbit coupling. The code is our DFT code, but for the channel's lattice and spin–orbit shift and the permittivity, which are VASP's. The interfaces are abrupt, with no interlayer. A stack has a gap if r²SCAN gives it over 0.3 eV at its one k-point. The others are averaged in, and the barriers are unsound if they are the majority. The optical permittivity is from r²SCAN in VASP.", "check_against_measurements": {"summary": "Barriers for holes were compared with 18 photoemission values from three groups, mostly of simple oxides on GaN. A change of insulator within one group's values was 0.63 eV off, against 1.03 eV for predicting no change, but among the metal oxides alone it was hardly better than predicting no change. Barriers for electrons failed the same check (1.6 eV off, no better than no change), and oxynitrides, the interface's own dipole and the other properties are unchecked.", "properties": {"barrier for holes": {"bar": "missed, with an error in a change of 0.63 eV, where 0.5 was allowed and predicting no change gives 1.03", "least_change_taken_as_resolved": "0.65 eV"}}, "failed": {"barrier for electrons": "an error in a change of 1.63 eV, against a bar of 0.50 and 1.60 for predicting no change"}}, "known_limit": "Against 12 measured cases on GaN and SiC, ten of this method's conduction edges were within about 0.8 eV, as often high as low. MgO's was about 3 eV too low, and that of an oxide of Al and Ti 1.5 eV too high. So a change in the barrier for electrons between insulators was no better than predicting none.", "caveats": ["By our own rule, a cell is partly crystallised if its cations' strongest Bragg peak is over half a perfect crystal's. Glassy ones have 0.15 to 0.4 of it, and some lie between.", "The hybrid's gaps of these glasses can miss those of real films by about 2 eV either way. Silica's is 9.9 eV against a measured 8.9 (Afanas'ev and Stesmans, 2000), and MgO's barriers on GaN are 2.3 eV for holes and 0.1 for electrons, against a measured 1.2 and 2.8 (Supardan and colleagues, 2019)."], "percent_of_stacks_with_a_gap": 80.0, "channel_gap_ev": 3.137, "values": {"electron_barrier_ev": 0.275, "hole_barrier_ev": 3.223, "insulator_gap_ev": 6.635, "density_g_cm3": 3.858, "optical_permittivity": 2.632}, "standard_errors_of_sampling": {"electron_barrier_ev": 0.153, "hole_barrier_ev": 0.175, "insulator_gap_ev": 0.111, "density_g_cm3": 0.061, "optical_permittivity": 0.031}, "partly_crystallised_but_counted_with_the_rest": {"stacks": "0 of 10", "cells_of_the_glass": "0 of 6"}, "definitions": "The barrier for holes is the channel's valence edge less the insulator's, and that for electrons is the insulator's conduction edge less the channel's. By our own rule, the glass's valence edge passes over one filled level for every 20 anions, which in oxides usually puts it 0.2 to 0.7 eV under the highest, and with nitrogen can put it further. Its conduction edge passes over up to as many empty levels that are spread over fewer than ten atoms.", "run_times": ["r²SCAN and HSE06 on the channel's crystal in our DFT code (8 atoms): 8 s on 16 vCPUs (Intel Xeon).", "melt, quench and vibrations of the glass with PET-MAD, 6 runs (113 atoms): 2,566 to 3,112 s each on 4 vCPUs (AMD EPYC).", "r²SCAN relaxation of the glass in our DFT code, 6 runs (113 atoms): 136 to 574 s each on 16 vCPUs (AMD EPYC, Intel Xeon).", "levels of the glass in our DFT code, once with HSE06 and twice with dielectric-dependent PBE0, 6 runs (113 atoms): 417 to 1,131 s each on 16 vCPUs (AMD EPYC, Intel Xeon).", "melt and quench of the insulator on the channel with PET-MAD, 10 runs (290 atoms): 890 to 2,941 s each on 16 vCPUs (AMD EPYC, Intel Xeon).", "r²SCAN relaxation of the stack in our DFT code, 10 runs (386 atoms): 218 to 754 s each on 16 vCPUs (AMD EPYC, Intel Xeon)."]}